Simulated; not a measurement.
{"material": "amorphous Fe₆₄Ni₁₈B₁₀Ta₈", "nominal_atomic_percent": {"B": 10.0, "Fe": 64.0, "Ni": 18.0, "Ta": 8.0}, "how_its_cells_were_made": "The learned potential PET-OMat-S 1.0 cooled 4 melts of about 100 atoms (starting temperature 4000 to 4400 K) at 110 to 120 K/ps, with its pressure corrected to DFT's, to 45% of their starting temperature, and then to 300 K in a few ps. VASP, in r²SCAN at one k-point, with collinear spin from a ferromagnetic start, then relaxed each glass's atoms and volume at 0 K. So fast a quench leaves more disorder than a real glass has, and the composition may really crystallise or unmix.", "cell": "Number 1 of 4. One cell's values scatter about the glass's.", "atoms_in_the_cell": {"B": 10, "Fe": 64, "Ni": 18, "Ta": 8}, "structure": {"method": "A learned potential's quench, relaxed in r²SCAN by VASP.", "cubic_cell_side_angstrom": 10.505, "positions_angstrom": {"B": [[2.78, 5.77, 3.28], [3.82, 6.8, 7.4], [9.16, 9.71, 7.42], [7.36, 6.02, 6.64], [1.31, 9.02, 3.73], [1.17, 8.51, 7.29], [3.95, 0.19, 1.69], [2.47, 7.52, 6.52], [6.1, 3.51, 0.61], [8.59, 10.44, 1.35]], "Fe": [[1.54, 4.3, 9.92], [9.42, 5.68, 7.32], [7.34, 6.37, 2.88], [3.18, 2.52, 9.35], [7.42, 1.9, 1.54], [1.96, 9.96, 1.92], [5.51, 3.22, 9.04], [2.07, 8.4, 10.27], [7.24, 1.98, 4.59], [7.4, 4.41, 7.98], [4.35, 0.59, 5.76], [7.84, 3.14, 9.89], [2.23, 2.18, 5.51], [10.22, 7.49, 3.4], [9.95, 9.74, 2.94], [8.34, 8.0, 6.6], [2.27, 7.4, 4.45], [4.3, 8.08, 5.58], [5.89, 3.32, 2.74], [9.78, 5.54, 2.16], [0.97, 0.53, 4.13], [0.37, 0.48, 6.71], [0.4, 0.86, 1.2], [0.85, 1.92, 9.45], [1.7, 3.44, 7.59], [3.2, 9.06, 7.99], [5.31, 5.16, 6.87], [5.18, 9.56, 9.64], [5.46, 0.81, 3.16], [4.91, 1.68, 0.64], [2.87, 0.26, 10.2], [9.97, 2.08, 5.27], [3.23, 1.49, 3.29], [6.06, 7.59, 0.58], [10.36, 8.88, 5.47], [2.25, 9.66, 5.74], [4.0, 2.95, 7.08], [9.95, 7.73, 8.54], [0.86, 5.45, 3.93], [2.47, 0.91, 7.62], [0.47, 6.56, 0.26], [8.68, 3.83, 3.48], [8.15, 8.39, 4.25], [6.25, 9.66, 5.19], [1.63, 4.86, 1.67], [1.81, 7.5, 2.16], [4.75, 2.96, 4.84], [5.97, 5.42, 9.93], [8.67, 0.07, 5.38], [3.23, 6.21, 0.58], [4.02, 3.95, 0.56], [3.59, 9.54, 3.61], [3.69, 4.92, 8.69], [6.39, 6.99, 5.08], [8.42, 6.83, 0.41], [4.34, 7.16, 2.84], [8.03, 8.51, 1.86], [0.54, 6.75, 6.04], [8.83, 5.98, 4.92], [6.9, 10.28, 7.35], [4.74, 0.88, 8.32], [8.51, 3.59, 6.15], [6.76, 4.5, 5.0], [6.35, 2.32, 6.85]], "Ni": [[5.93, 8.72, 3.03], [5.4, 5.42, 1.75], [9.97, 3.52, 8.23], [2.27, 2.37, 1.15], [9.08, 1.06, 10.3], [6.37, 10.14, 1.09], [7.62, 10.5, 3.2], [6.74, 1.06, 9.57], [4.75, 5.39, 4.24], [7.65, 6.71, 8.69], [9.41, 5.2, 9.68], [4.01, 8.76, 1.13], [3.43, 3.89, 2.94], [10.18, 8.81, 0.69], [7.7, 4.58, 1.25], [0.32, 4.21, 5.82], [4.22, 7.32, 9.36], [9.38, 1.56, 2.93]], "Ta": [[0.42, 10.03, 9.04], [0.96, 3.02, 3.35], [8.74, 1.45, 7.85], [2.86, 5.14, 5.83], [5.9, 7.96, 7.56], [8.0, 9.29, 9.54], [10.01, 3.33, 0.84], [1.68, 6.44, 8.43]]}}, "density": {"method": "The volume that VASP's r²SCAN gave after the learned potential's quench.", "known_error": "Against 31 measured amorphous metals it was 3% high on average, and its root-mean-square error in a change was 9%.", "g_per_cm3": 8.86}}